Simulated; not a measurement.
{"step": "SiI3CH3* → SiI2CH3* + I*", "face": "HfSi(210)", "about": "Part of a network of reactions for the thermal atomic layer deposition of HfSi on itself. The slab was cut from the crystal at rev-vdW-DF2's lattice (a = 6.878, b = 3.778, c = 5.234 Å), and is 6.0 Å thick, with its lowest 42% of atoms held and Si outermost. In rev-vdW-DF2 it had the lowest surface energy of 39 endings of 9 low-index faces that aren't polar, each in its smallest cell, at chemical potentials midway between those of the film's equilibria with its two neighbouring solids. In rev-vdW-DF2's tests of this slab with Cl, CO and an adatom, a finer k-mesh than the energies' moved an energy of adsorption by up to 0.004 eV (0.2%), a wider cell (where the site was the same) by 0.009 eV (0.5%), and more held layers by 0.07 eV (4.1%), where the percentages are of those energies' mean size.", "method": "Plane-wave PAW DFT in our DFT code. rev-vdW-DF2 made the structures and vibrations, from starts that learned potentials proposed, and r²SCAN+rVV10, optB88-vdW and RPBE are single points on those structures. optB88-vdW is close kin to rev-vdW-DF2, so their agreement shows little, and RPBE has no dispersion, so it binds large fragments too weakly. A star marks what is adsorbed. Each fragment is alone in its cell on a clean face, where a film that grows is crowded and rough. Energies are electronic, with no zero-point energy unless they say so. The slab is Hf24Si24, with its lowest 20 atoms held, in a cell of 1.07 nm² by 25 Å, with a dipole correction. Its k-mesh is 2×2 shifted for structures and 3×3 for energies, which are extrapolated from a Gaussian smearing of 0.2 eV. Each energy had a search for lower electronic states. rev-vdW-DF2's also tested for a magnet, and the other methods have spin only where it found one. Wavenumbers are with the slab held still, so by the reduced mass the stretch of a bond to one of its atoms is too low, by up to about half where that atom is much the lighter. Reactants and products are each at their lowest found, and apart, from runs that aren't among those timed here. For a metal complex that any cycle doses, a whole silane, H2, O2, O3 and N2O, that is only among the forms in which it lands from the gas. Free molecules and solids were relaxed in rev-vdW-DF2 too, in cells and meshes of their own, and each method has one cutoff for them and the slab. Atoms count as bonded within 1.22 times the sum of their covalent radii plus 0.1 Å, and hollows of different stacking aren't told apart.", "search": "The learned potential PET-MAD began 18 scans and 40 guesses with the bonds half made, and refined the lowest, which it also tried at 24 other places. Another learned potential climbed from 32 copies of the lowest tops. DFT tried 3 of the lowest paths, and a lower one may exist. Moves between sites and conformers are taken to be faster than the step. One calculator jumped between all these structures, which is the likely cause of any warning on its trajectory's energy.", "known_errors": ["Against 15 barriers of small molecules on Ru, Rh, Ir and NiAl, derived from measurements (three are those of functionals that match molecular beams, one of them RPBE), the mean absolute error was 0.41 eV (46% of the mean size) in rev-vdW-DF2, 0.50 (55%) in r²SCAN+rVV10, 0.35 (39%) in optB88-vdW and 0.16 (18%) in RPBE. On average rev-vdW-DF2 put the 7 from the gas 0.56 eV (77%) too low, the 5 splittings on the surface 0.29 eV (31%) too low and the 3 recombinations 0.28 eV (22%) too high. In rev-vdW-DF2, 29 differences between them of over 0.2 eV (0.87 on average) were 58% off, and 86% had the right sign. So rev-vdW-DF2 missed our pass mark (0.2 eV and 25%, with differences under 50% off and 85% right in sign). RPBE met it. Trends between faces are barely tested. No measured case had a halogen, a precursor or a large ligand, or was on Mo or a silicide.", "A random 162 steps were searched again on PET-MAD alone, about three times as hard and from another seed. In rev-vdW-DF2 its top was over 0.1 eV lower (about 14% of a typical barrier) in 24, and that much higher in 11. Only 10 of the lower ones were converged saddles that lead to the products, and those were at most 0.5 eV lower.", "As a test of the program alone, VASP made r²SCAN+rVV10 single points on the same structures for 1099 steps of smaller fragments without spin. Its barriers differed from our DFT code's by a mean 0.004 eV (0.6% of their mean size), and by at most 0.03."], "outcome": "In DFT a rough band between a minimum of the reactants and one of the products showed no saddle above both, so the top is the highest minimum on it.", "top_above_the_reactants_eV": {"rev-vdW-DF2": -0.04, "r²SCAN+rVV10": -0.04, "optB88-vdW": -0.11, "RPBE": -0.2, "range": "0.16 eV, of values near zero (0.07 eV without RPBE)"}, "top_above_the_free_molecule_eV": {"rev-vdW-DF2": -2.44, "r²SCAN+rVV10": -2.41, "optB88-vdW": -2.55, "RPBE": -0.97, "range": "1.58 eV, 76% of their mean size (0.14 eV without RPBE)", "signs": "agree"}, "reaction_energy_eV": {"rev-vdW-DF2": -0.92, "r²SCAN+rVV10": -0.95, "optB88-vdW": -0.98, "RPBE": -1.07, "range": "0.15 eV, 15% of their mean size (0.06 eV without RPBE)", "signs": "agree"}, "rates": {"about": "By transition-state theory, at kT/h over the highest in free energy of the top and the two sides, with no tunnelling, diffusion or count of equivalent paths. Where two fragments meet, a constant is per site, and is to be multiplied by both coverages. The adsorbate's atoms vibrate harmonically on a rigid slab, with imaginary modes and those under 50 cm⁻¹ raised to that, which understates the entropy of what is loosely bound.", "°C": [200, 300, 400], "forward": "In every method its free energy only falls, so it's at the theory's ceiling of kT/h, about 1e13 per s.", "backward": {"rev-vdW-DF2_zero_point_change_to_the_top_eV": 0.01, "rev-vdW-DF2_prefactor_over_the_top_at_300_°C_per_s": "9.0e+12", "log10_rate_constant_per_s": {"rev-vdW-DF2": [3.0, 4.8, 6.1], "r²SCAN+rVV10": [2.7, 4.5, 5.9], "optB88-vdW": [2.4, 4.3, 5.7], "RPBE": [1.4, 3.5, 4.9], "range": [1.6, 1.3, 1.2], "range_without_RPBE": [0.6, 0.5, 0.4]}}, "from_the_gas": {"about": "Of an ideal gas that is trapped at every collision, and then either leaves or takes this step, on 15 sites a nm².", "collisions_per_site_and_s_at_10_Pa": [3900.0, 3600.0, 3300.0], "log10_chance_per_collision": {"rev-vdW-DF2": [0.0, 0.0, 0.0], "r²SCAN+rVV10": [0.0, 0.0, 0.0], "optB88-vdW": [0.0, 0.0, 0.0], "RPBE": [0.0, 0.0, 0.0], "range": [0.0, 0.0, 0.0], "range_without_RPBE": [0.0, 0.0, 0.0]}}}, "in_rev-vdW-DF2": {"apart": {"SiI3CH3*": "Si to 1 Si; I to 1 Hf (×2); I to 2 Hf", "SiI2CH3*": "Si to 1 Hf; I to 1 Hf (×2)", "I*": "I to 1 Hf"}, "along_the_path": {"before": {"eV_against_the_top_on_the_structures_mesh": 0.0, "parting_Si5–I7_Å": 3.14, "bonded": "Si to 1 Si; I to 1 Hf (×3)"}, "top": {"eV_against_the_top_on_the_structures_mesh": 0.0, "parting_Si5–I7_Å": 3.14, "bonded": "Si to 1 Si; I to 1 Hf (×3)"}, "after": {"eV_against_the_top_on_the_structures_mesh": -0.08, "parting_Si5–I7_Å": 4.84, "bonded": "Si to 1 Si; I to 1 Hf (×2); I to 2 Hf"}}, "at_the_top": {"bonds_to_the_slab_Å": {"Si5–Si(s)": [2.57], "I6–Hf(s)": [3.0], "I7–Hf(s)": [2.84], "I8–Hf(s)": [2.94]}, "own_bonds_Å": {"C1–H2": 1.1, "C1–H3": 1.1, "C1–H4": 1.1, "C1–Si5": 1.91, "Si5–I6": 2.72, "Si5–I8": 2.68}, "bader_charge_e": -0.88, "bader_charges_e": {"C1": -0.69, "H2": 0.03, "H3": 0.02, "H4": 0.03, "Si5": 1.15, "I6": -0.46, "I7": -0.51, "I8": -0.46}, "work_function_eV": {"clean": 4.4, "with_it": 4.4}, "d_band_centre_of_the_bonded_atoms_when_clean_eV": 1.36, "largest_move_of_a_slab_atom_Å": 0.16, "wavenumbers_cm-1": "18 27 31 41 48 70 84 95 109 142 145 169 219 229 256 631 739 749 1205 1389 1392 2937 3028 3033", "structure_Å": "C1 0.00 0.00 4.44; H2 -0.85 0.62 4.76; H3 0.92 0.34 4.95; H4 -0.21 -1.04 4.71; Si5 0.20 0.15 2.55; I6 2.49 -1.31 2.49; I7 -2.69 -1.09 2.54; I8 1.12 2.67 2.59; Si(s) -0.51 0.45 0.10; Hf(s) 3.41 -1.94 -0.30; Hf(s) -2.89 -0.84 -0.29; Hf(s) 1.10 2.72 -0.35"}}, "notes": ["Another path has a saddle in rev-vdW-DF2, at +0.26 eV from this top.", "In rev-vdW-DF2, r²SCAN+rVV10, optB88-vdW, RPBE the top lies below the reactants or the products, so the barrier is only the rise to the higher of those."], "doubts": ["Some of these results are doubtful; see the notes after them."], "notes_on_the_results": {"doubts": ["On PET-MAD the molecule broke as it landed in 30 of 112 tries, so it probably also has a faster way to split than this one."]}, "run_times": ["a search for a fragment's poses with the learned potential PET-MAD (56 atoms): 623 s on 16 vCPUs (AMD EPYC).", "a search for a step's saddles with the learned potential PET-MAD (56 atoms): 834 s on 16 vCPUs (Intel Xeon).", "rev-vdW-DF2 search for a saddle and its ends in our DFT code, with the learned potential PET-MAD choosing the steps, 2 runs (56 atoms): 190 to 1,804 s each on 16 vCPUs (AMD EPYC, Intel Xeon).", "rev-vdW-DF2 relaxation of a slab in our DFT code (48 atoms): 69 s on 16 vCPUs (Intel Xeon).", "rev-vdW-DF2 single point on a slab in our DFT code, with a search for lower electronic states, 3 runs (48 to 56 atoms): 46 to 877 s each on 16 vCPUs (AMD EPYC, Intel Xeon).", "r²SCAN+rVV10 single point on a slab in our DFT code, with a search for lower electronic states, 2 runs (48 to 56 atoms): 94 to 139 s each on 16 vCPUs (AMD EPYC).", "optB88-vdW single point on a slab in our DFT code, with a search for lower electronic states, 2 runs (48 to 56 atoms): 55 to 65 s each on 16 vCPUs (Intel Xeon).", "RPBE single point on a slab in our DFT code, with a search for lower electronic states, 2 runs (48 to 56 atoms): 33 to 62 s each on 16 vCPUs (AMD EPYC, Intel Xeon).", "searches for saddles and their ends with a learned potential, and not DFT (56 atoms): 14 s on one shared H100.", "rev-vdW-DF2 force constants of an adsorbate by finite differences in our DFT code, 2 runs (56 atoms): 447 to 568 s each on 16 vCPUs (AMD EPYC)."]}